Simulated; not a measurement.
{"formula": "C6H7O3F", "space_group": "P1", "property": "orbital make-up of the electronic states", "method": {"name": "r²SCAN+rVV10, with Löwdin's projections of the states", "program": "our DFT code", "known_error": "In our tests on 61 crystals, our DFT code and VASP agreed within 0.05 eV on a centre and 1 point on a share nine times in ten, but another choice of orbitals often changes a share by 10 to 60% of itself, and typically moves a centre by 0.1 eV, or by 0.3 for an early metal's d and 0.7 for a metal's p."}, "notes": ["Our DFT code projects the states on free atoms' orbitals, made orthogonal by Löwdin's method, and our own script averages over energy, so counts and shares are approximate.", "A shell's centre is the mean energy of the middle 80% of its filled states, over all its element's atoms, and its marks are the means around their 10% and 90% points. Its count includes its share of the bonds, so a formally empty shell has one too.", "Energies are from the valence-band top, and states are counted down to −12 eV. A shell may have gaps between its marks, so its centre is a mean and needn't be a level. Weight in a distant band can pull a mark far out, and the centre too.", "The shares of the highest filled and the lowest empty state are means over any states that are degenerate with them. Those within 0.3 eV can differ, since a flatter band nearby can outweigh that state.", "The rest of the states lies in shells that aren't named, such as most elements' outer s, or in no orbital, as between the atoms.", "The remaining notes are on the crystal's structure and ground state.", "In a crystal of molecules, the gap in r²SCAN+rVV10 was typically 35 to 45% narrower than by G₀W₀ in our tests."], "caution": "Some of these results are doubtful; see the notes after them.", "structure": {"cell": {"a": 5.076, "b": 5.162, "c": 5.999, "alpha": 68.4, "beta": 67.31, "gamma": 80.18}, "sites": [["C", "1a", 0, 0, 0], ["C", "1a", 0.0142, 0.7435, 0.4496], ["C", "1a", 0.2615, 0.1409, 0.7739], ["C", "1a", 0.3267, 0.753, 0.2686], ["C", "1a", 0.3555, 0.7049, 0.0188], ["C", "1a", 0.9917, 0.0282, 0.2497], ["H", "1a", 0.2393, 0.1719, 0.5919], ["H", "1a", 0.3109, 0.3346, 0.7804], ["H", "1a", 0.4682, 0.5106, -0.0005], ["H", "1a", 0.4998, 0.6604, 0.3406], ["H", "1a", 0.7993, 0.056, 0.9653], ["H", "1a", 0.8514, 0.1949, 0.3066], ["H", "1a", 0.9987, 0.7697, 0.626], ["O", "1a", 0.0769, 0.7118, 0.0155], ["O", "1a", 0.2899, 0.0542, 0.2198], ["O", "1a", 0.4895, 0.9345, 0.8027], ["F", "1a", 0.8423, 0.5253, 0.5167]], "relaxed_in": "r²SCAN+rVV10", "starting_structure": "a measured one from the Crystallography Open Database"}, "values": {"filled_shells": {"C 2p": {"electrons_per_atom": 2.6, "centre_eV": -5.43, "lower_mark_eV": -9.9, "upper_mark_eV": -1.8}, "H 1s": {"electrons_per_atom": 0.7, "centre_eV": -5.77, "lower_mark_eV": -10.7, "upper_mark_eV": -1.9}, "O 2p": {"electrons_per_atom": 4.5, "centre_eV": -3.58, "lower_mark_eV": -8.8, "upper_mark_eV": -0.3}, "F 2p": {"electrons_per_atom": 5.3, "centre_eV": -5.04, "lower_mark_eV": -8.2, "upper_mark_eV": -2.1}}, "shares_within_0.3_eV_of_the_valence_band_top_percent": {"O 2p": 65, "C 2p": 23, "H 1s": 6, "F 2p": 2, "the rest": 4}, "shares_within_0.3_eV_of_the_conduction_band_bottom_percent": {"C 2p": 54, "O 2p": 12, "H 1s": 8, "F 2p": 1, "the rest": 26}, "shares_of_the_highest_filled_state_percent": {"O 2p": 64, "C 2p": 26, "H 1s": 5, "F 2p": 1, "the rest": 3}, "shares_of_the_lowest_empty_state_percent": {"C 2p": 56, "O 2p": 13, "H 1s": 5, "F 2p": 1, "the rest": 26}}, "ground_state": {"method": "r²SCAN+rVV10", "program": "our DFT code", "energy_above_hull_meV_per_atom": 404, "magnetic_order": "none"}, "notes_on_the_results": {"notes": ["What a shell has below the lowest energy that is counted, as in the 2s bands of N, O and F, is left out, so its count can be short. That limit may run through a band here, so the marks and centres of H 1s may depend on it.", "The remaining notes are on the crystal's structure and ground state.", "Its volume ends 6% smaller than in the measured structure from which it began. The calculation leaves out thermal and zero-point expansion.", "Another structure of this formula, a measured one (COD 7152128) in space group P2_12_12_1, made of separate C₆H₇O₃F molecules whose atoms are bonded differently, lies 29 meV per atom below the crystal."]}, "run_times": {"this_property": ["Our DFT code, r²SCAN+rVV10 single point with density of states (17 atoms, 180 k-points, 1,584-point k-mesh for the density of states): 30 s on 16 vCPUs (AMD EPYC)."]}}